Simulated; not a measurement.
{"property": "capture of carriers at a defect's level", "host": "bixbyite In₂O₃", "formula": "In2O3", "space_group": "Ia-3", "defect": "Mo on a site of In next to an interstitial O", "symbol": "Mo_In–O_i", "level": "(+2/+1)", "lies_on": "site 2 of In's 2 kinds (6 O at a mean 2.19 Å in the crystal)", "series": ["Capture at the levels of Mo_In–O_i in bixbyite In₂O₃", "Capture at the (+2/+1) level of Mo_In in bixbyite In₂O₃, alone and with a neighbouring defect", "Capture at the (+2/+1) level of O_i in bixbyite In₂O₃, alone and with a neighbouring defect"], "method": "Every value is calculated by DFT, and not measured, in our plane-wave PAW DFT code. Each is under its method's name: the screened hybrid HSE06; DD-r²SCAN, which is r²SCAN with a share of 1/ε∞ = 0.232 of unscreened exact exchange; the middle-range hybrid HISS; or plain r²SCAN, whose gap is too narrow. The cell has 160 sites, on r²SCAN's lattice, with one mean-value k-point and smooth cutoffs centred on 510 eV (HSE06 and HISS) and 540 eV (DD-r²SCAN and r²SCAN). Each charge's start came from a search of many sites, shapes and spins in r²SCAN and HSE06, on an earlier build. HSE06 relaxed those starts. To find two states that a downhill path joins, one charge's structure is then given the other charge and relaxed. Each method relaxed both states at those spins, and followed each along the line through the minima, with closed shells kept unpolarised. Lower electronic states were searched for at both minima's structures, and not at the other points. The points take a looser SCF tolerance than the default, which moved a test's energy by under 0.2 meV. Where the carrier leaves its orbital on the defect, the difference of the two curves is extended as a straight line. Levels have Kumagai and Oba's correction (Phys. Rev. B 89, 195205), and count from that method's own band edges. The ions beyond the cell are added, as a second vibration that a point charge displaces, to the relaxation energies, Huang–Rhys factors, light, barriers and cross-sections. Cross-sections follow Alkauskas, Yan and Van de Walle (Phys. Rev. B 90, 075202), on each method's anharmonic curves. All take HSE06's electron–phonon coupling with the bands within 26 meV of the edge, uncorrected for the cell's charge, and a point charge's Sommerfeld factor at HSE06's harmonic mean mass. That analysis is by our own code. There is no spin–orbit coupling, dispersion term, vibrational entropy or narrowing of the gap by vibrations.", "lab_check": {"result": "This kind missed most of the marks that were set before it was compared with measurements. Only its levels passed. The figures are HSE06's, mostly for Si, Ge and GaN, and no gate oxide or silicon nitride was checked.", "levels": "Passed in HSE06 and DD-r²SCAN, and missed in the other two. 55 of 57 were found, and missed by 0.13 eV on average (10% of the gap), and by up to 0.67. DD-r²SCAN's missed by 0.13, HISS's by 0.18 and r²SCAN's by 0.28. Differences within a host missed by 0.14 eV, which is 90% of their mean size, though those over 0.2 eV had the right sign in 93% of pairs. The only three in oxides (Ga₂O₃ and ZnO) were all about 0.4 eV too shallow (34 to 71% of their depth). HSE06's gaps of GaN and AlN are 8% too narrow, and the other hybrids' 5 to 16% too wide. Oxides' gaps may be further off.", "relaxation_energies": "Missed. 20 were too large by 0.17 eV on average (53% of the measured mean), as an offset and not a factor, and the other hybrids' were larger still. In GaN about 0.07 eV of that comes from how the measured ones are defined. Changes within a host were good to 28%, and those over 0.1 eV had the right sign in 96% of pairs. Ten phonon energies were 37% too low, largely as they leave out the ions beyond the cell.", "light": "Missed. All 16 energies were too low, by 0.45 eV on average (17%; DD-r²SCAN's missed by 12% and HISS's by 11%) and by up to 1.3 in ZnO, though changes over 0.2 eV within a host all had the right sign. Ten widths in GaN were within 11% on average, but their order was unreliable.", "cross_sections": "Missed badly. 30 of 44 got a value. The 16 that release under three times their relaxation energy were off by a median factor of 10, and by up to 10⁵. The other 14 were off by a median factor of about 6,000, and by up to 10¹⁰ or more, nearly all too low, as were all 7 at attractive centres.", "barriers": "Missed. The cross-sections' own had a value for only 11, which missed by 0.02 eV on average, or as much as their size. Of the 16 classical barriers on the curves, 8 were under 0.1 eV, and the rest were 0.12 to 2.3 eV. So a high barrier or a small cross-section here doesn't show that the real capture is slow."}, "known_error": "A random sample, of 69 levels of 25 defects, was repeated in HSE06 in a cell about twice as large, at one k-point. In gaps over 2 eV the levels moved by 0.3% of the gap on average, the relaxation energies by 1.5% of their mean and the barriers by 5% of theirs. In narrower gaps those were 1.3%, 7% and 27%, the last mostly in a few cases. Cross-sections typically moved under twofold, but at worst by over 10⁵ (in Ge). By the later, fuller set of those repeats, about one in nine distances between the minima, and one in seven Huang–Rhys factors, moved by 10% or more. Searching 26 crossings in all coordinates changed their barriers by about 20% of their mean, and lowered 5 by over 0.1 eV. In a small cell, VASP's HSE06 repeated 172 sums of the two relaxation energies to 0.3% of their mean in the wider gaps, and to 0.5% in the narrower. In one more it ended in another electronic state, and was 55% higher. A barrier that rests on an extended curve is rough. Searching 61 defects again, with three times the random moves, found a lower state at 7 of their 183 stable charges (4%).", "definitions": "Q is the mass-weighted distance along the straight line from the higher charge's minimum (x = 0) to the lower's (x = 1). A charge's relaxation energy is its energy at the other's structure above its own minimum. Its phonon energy is from the cell's curvature along Q about that minimum, and its Huang–Rhys factor counts the phonons in its relaxation. A barrier on the curves is the least classical energy at which the two states meet, with the carrier at its band's edge. Tunnelling or a crossing off the line can make a real activation energy far lower, and a repulsive centre's field adds to it. Marcus's is (released − λ)²/4λ, for the mean relaxation energy λ, where the two are within twofold. A capture is inverted if it releases more than the final charge's relaxation energy. Light's energies are vertical ones, between the level and that band's edge. They're given where they lie in the gap and both charges keep the carrier on the defect, and don't show that it glows. A width is at half height, for a Gaussian. It takes one vibration along the line for all those in the cell, and so is narrower than they would give wherever soft and stiff ones both take part. A cross-section is for direct capture by many phonons alone, into one final structure, and is the coefficient over √(3kT/m), with the density-of-states mass. It leaves out capture through excited or hydrogen-like states, other vibrations, Auger capture and light, so a real one can be far larger. The carrier is taken to be in its band, though many oxides trap holes by themselves. A host's atom between the sites, with an empty site beside it, has sometimes just swung aside by about 1 Å, with its bonds whole. A small v is a vacancy.", "notes_with_values_in_HSE06_unless_they_name_another_method": ["In this host HSE06 traps a hole with no defect, about 0.12 eV from its band's edge. So a defect binds one only by as much as its level is deeper than that.", "Some of these results are doubtful; see the notes after them."], "band_gap_eV": {"HSE06": 2.6, "DD-r²SCAN": 3.52, "HISS": 3.55, "r²SCAN": 1.67}, "level_above_valence_band_eV": {"HSE06": 0.86, "DD-r²SCAN": 1.3, "HISS": 1.21, "r²SCAN": 0.21}, "distance_between_the_minima_u½Å": {"HSE06": 4.24, "DD-r²SCAN": 4.5, "HISS": 4.97, "r²SCAN": 3.61}, "longest_move_of_an_atom_Å": {"HSE06": 0.41, "DD-r²SCAN": 0.43, "HISS": 0.45, "r²SCAN": 0.36}, "part_of_each_relaxation_energy_from_ions_beyond_the_cell_eV": 0.22, "states": [{"charge": 2, "net_spin_μB": 1, "structure_in_HSE06": "One O lies between the sites, with 1 Mo at 1.87 Å, 4 O at 2.01 to 2.61 Å and 1 In at 2.22 Å. One Mo lies on a 6-fold site of In, with 7 O at 1.83 to 2.16 Å. Those two atoms are 1.87 Å apart. Of the host's other atoms, these have drawn apart: O–In from 2.21 to 3.05 Å.", "relaxation_is_a_rough_one_from_an_extended_curve_in": "HSE06 and r²SCAN", "relaxation_energy_eV": {"HSE06": 1.54, "DD-r²SCAN": 1.52, "HISS": 1.64, "r²SCAN": 1.23}, "phonon_energy_meV": {"HSE06": 35, "DD-r²SCAN": 35, "HISS": 37, "r²SCAN": 32}, "Huang_Rhys_factor": {"HSE06": 41.0, "DD-r²SCAN": 40.0, "HISS": 42.0, "r²SCAN": 35.0}}, {"charge": 1, "net_spin_μB": 0, "structure_in_HSE06": "One O lies between the sites, with 1 Mo at 1.76 Å, 2 In at 2.24 to 2.37 Å and 6 O at 2.32 to 2.86 Å. One Mo lies 0.34 Å from a 6-fold site of In, with 7 O at 1.76 to 2.52 Å. Those two atoms are 1.76 Å apart. Of the host's other atoms, these have drawn apart: O–In from 2.21 to 3.16 Å.", "relaxation_energy_eV": {"HSE06": 1.78, "DD-r²SCAN": 1.89, "HISS": 2.03, "r²SCAN": 1.45}, "phonon_energy_meV": {"HSE06": 26, "DD-r²SCAN": 25, "HISS": 24, "r²SCAN": 27}, "Huang_Rhys_factor": {"HSE06": 64.0, "DD-r²SCAN": 69.0, "HISS": 77.0, "r²SCAN": 48.0}}], "electron_capture": {"reaction": "Mo_In–O_i(+2) + e⁻ → Mo_In–O_i(+1)", "centre": "attractive", "energy_released_eV": {"HSE06": 1.74, "DD-r²SCAN": 2.22, "HISS": 2.33, "r²SCAN": 1.46}, "barrier_on_the_curves_eV": {"HSE06": 0.0, "DD-r²SCAN": 0.02, "HISS": 0.02, "r²SCAN": 0.0}, "Marcus's_barrier_eV": {"HSE06": 0.0, "DD-r²SCAN": 0.04, "HISS": 0.03, "r²SCAN": 0.0}, "emitted_light_eV": {"DD-r²SCAN": 0.32, "HISS": 0.3}, "no_cross_section": "No usable electron–phonon coupling was obtained."}, "hole_capture": {"reaction": "Mo_In–O_i(+1) + h⁺ → Mo_In–O_i(+2)", "centre": "repulsive", "energy_released_eV": {"HSE06": 0.86, "DD-r²SCAN": 1.3, "HISS": 1.21, "r²SCAN": 0.21}, "barrier_rests_on_an_extended_curve_in": "DD-r²SCAN, HISS and r²SCAN", "barrier_on_the_curves_eV": {"DD-r²SCAN": 0.04}, "Marcus's_barrier_eV": {"HSE06": 0.1, "DD-r²SCAN": 0.02, "HISS": 0.05, "r²SCAN": 0.24}, "absorbed_light_that_frees_the_carrier_eV": {"DD-r²SCAN": 3.2, "HISS": 3.24, "r²SCAN": 1.66}, "doubts_on_the_cross_section": "A point charge overstates the repulsion of so heavy or weakly screened a carrier.", "direct_multiphonon_cross_section_at_300_K_cm²": {"HSE06": 1.7e-22, "DD-r²SCAN": 2.5e-21, "HISS": 2.7e-22, "r²SCAN": "under 1e-24"}, "its_range_among_the_hybrids_in_decades": 1.2, "in_HSE06": {"coupling_eV_per_u½Å": 0.0054, "coupling_taken_at": "Mo_In–O_i(+2)", "Sommerfeld_factor_at_300_K": 3.1e-06, "coefficient_at_300_K_cm³_per_s": 8.7e-16, "cross_section_cm²": {"150 K": "under 1e-24", "450 K": 2.4e-21}, "its_activation_energy_near_300_K_eV": 0.19}}, "agreement_between_methods": {"the_level_lies": {"in the gap's lower half": "HSE06, DD-r²SCAN, HISS and r²SCAN"}, "the_lower_barrier_on_the_curves_is": {"the electron's": "HSE06, HISS and r²SCAN", "neither, within 0.05 eV or both too high": "DD-r²SCAN"}, "the_electron's_capture_is": {"not inverted": "HSE06", "inverted": "DD-r²SCAN, HISS and r²SCAN"}, "the_hole's_capture_is": {"not inverted": "HSE06, DD-r²SCAN, HISS and r²SCAN"}, "range_of_λ_among_the_hybrids_as_percent_of_its_mean": 10}, "atoms_in_HSE06": {"orbital_that_takes_the_carrier": "By Löwdin's projections at x = 0.5 and one k-point, which can make like atoms differ, it has 42% on O4 (mostly p), 36% on O1 (mostly p) and 5% on O3 (mostly p), and 1% on the half of the atoms that is furthest from the defect.", "bonds_and_near_distances_that_change_most_Å_from_+2_to_+1": ["O5–Mo1 1.997 → 2.521", "O1–O4 2.01 → 2.40", "O1–In2 2.697 → 2.372", "In5–O5 2.317 → 2.136", "O5–In4 2.318 → 2.145", "In3–O5 2.270 → 2.130", "O4–Mo1 1.961 → 1.824"], "columns": "atom | place at x = 0, in Å from the defect's middle | move to x = 1, in Å | moments at x = 0 and 1, in μB | Bader charges likewise", "nearest_atoms": ["Mo1 | -0.54 -0.76 0.08 | 0.17 0.20 -0.04 | -0.03 0.00 | 2.93 2.90", "O1 | 0.54 0.76 -0.08 | 0.10 0.02 -0.40 | 0.49 0.00 | -0.85 -1.02", "O2 | 0.79 -1.72 -0.71 | 0.08 -0.03 -0.07 | -0.01 0.00 | -1.14 -1.22", "O3 | -1.36 0.32 -1.33 | -0.11 0.15 -0.07 | 0.03 0.00 | -1.18 -1.24", "O4 | 0.64 -0.35 1.59 | -0.07 -0.07 0.01 | 0.46 0.00 | -0.94 -1.12", "O5 | -1.24 -1.98 1.50 | -0.13 -0.17 0.22 | 0.00 0.00 | -1.22 -1.28", "O6 | -1.73 -2.11 -0.97 | 0.09 0.13 0.08 | 0.00 0.00 | -1.27 -1.26", "O7 | -1.77 0.56 1.27 | 0.06 -0.02 -0.06 | 0.00 0.00 | -1.29 -1.28", "In1 | 2.39 1.87 0.44 | 0.00 0.01 -0.04 | 0.00 0.00 | 2.00 1.99", "O8 | 1.41 3.02 -1.04 | 0.03 0.07 0.01 | 0.01 0.00 | -1.29 -1.30", "In2 | -0.17 2.11 -2.31 | 0.01 -0.02 0.02 | 0.01 0.00 | 1.99 2.01", "O9 | 0.93 2.86 1.75 | -0.01 -0.05 -0.04 | 0.00 0.00 | -1.30 -1.30", "In3 | -2.78 -3.32 0.51 | 0.05 0.03 0.04 | 0.00 0.00 | 1.98 1.97", "In4 | -2.79 -0.76 2.70 | 0.04 -0.07 -0.01 | 0.00 0.00 | 1.98 1.98", "In5 | -0.20 -3.66 2.72 | -0.04 0.00 0.01 | 0.00 0.00 | 1.98 1.97"]}, "curves_in_HSE06": {"columns": "x | Q in u½Å | the cell's energy in eV above its own minimum, of Mo_In–O_i(+2) | of Mo_In–O_i(+1). Brackets mark a point that the curve leaves out, as one charge's electrons are changing their state there or before it, and a dash one that wasn't obtained.", "points": ["-0.76 | -3.24 | 2.652 | –", "-0.60 | -2.55 | 1.449 | (4.073)", "-0.43 | -1.82 | 0.640 | (3.273)", "-0.27 | -1.13 | 0.219 | (2.592)", "0.00 | 0.00 | 0.000 | 1.554", "0.25 | 1.06 | 0.134 | 0.826", "0.50 | 2.12 | 0.455 | 0.353", "0.75 | 3.18 | 0.850 | 0.087", "1.00 | 4.24 | (1.143) | 0.000", "1.32 | 5.59 | (1.307) | 0.146", "1.64 | 6.95 | – | 0.621", "1.94 | 8.24 | – | 1.419", "2.25 | 9.54 | – | 2.614"]}, "host_crystal": {"primitive_cell_Å": ["5.0785 5.0785 5.0785", "5.0785 -5.0785 -5.0785", "-5.0785 5.0785 -5.0785"], "supercell_matrix": [[-1, 1, 0], [-1, -1, -2], [-1, -2, -1]], "nearest_image_Å": 14.4, "means_over_directions_in_r²SCAN": {"optical_permittivity": 4.31, "static_permittivity": 10.5, "mean_longitudinal_optical_phonon_meV": 70}, "masses_of_one_band_and_valley_in_HSE06": {"electron": {"density_of_states": 0.22, "harmonic_mean": 0.22}, "hole": {"density_of_states": 5.0, "harmonic_mean": 4.4}}}, "notes_on_the_results": {"notes_with_values_in_HSE06_unless_they_name_another_method": ["This Mo_In–O_i(+2) lies 0.03 eV above the lowest that was found at that charge. The level between the two charges' lowest states is at 0.89 eV from the valence band's edge.", "Mo_In–O_i(+2) is never the lowest charge (a negative U), by at least 0.28 eV: +3 and +1 are equal at 1.17 eV from the valence band's edge.", "In DD-r²SCAN and HISS the carrier changes its orbital on the defect between the minima. The curves keep to one orbital, so barriers beyond that change are less sure."]}, "run_times": ["HSE06 relaxation and search for lower electronic states in our DFT code, 3 runs (161 atoms): 28 to 51 s each on one H100.", "HSE06 in our DFT code: both charges' relaxations, the points of both curves, and the searches for lower electronic states (161 atoms): 213 s on one H100.", "HSE06 relaxation of the perfect supercell, and band edges in the primitive cell, in our DFT code (160 atoms): 18 s on one H200.", "HSE06 electron–phonon couplings with the band edges in our DFT code (161 atoms): 275 s on one H100.", "DD-r²SCAN in our DFT code: both charges' relaxations, the points of both curves, and the searches for lower electronic states (161 atoms): 308 s on one H100.", "DD-r²SCAN relaxation of the perfect supercell, and band edges in the primitive cell, in our DFT code (160 atoms): 17 s on one H100.", "HISS in our DFT code: both charges' relaxations, the points of both curves, and the searches for lower electronic states (161 atoms): 328 s on one H100.", "HISS relaxation of the perfect supercell, and band edges in the primitive cell, in our DFT code (160 atoms): 38 s on one H200.", "r²SCAN in our DFT code: both charges' relaxations, the points of both curves, and the searches for lower electronic states (161 atoms): 1,067 s on 32 vCPUs (Intel Xeon 6975P-C).", "r²SCAN relaxation of the perfect supercell, and band edges in the primitive cell, in our DFT code (160 atoms): 28 s on 32 vCPUs (AMD EPYC)."]}